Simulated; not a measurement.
{"material": "amorphous SiO₂/largely crystalline HfO₂ with an oxide layer of 50% Ba and 50% W", "family": "dipole layers between amorphous silica and largely crystalline hafnia", "design": {"dopant": "Ba", "codopant": "W", "share": 50}, "added_cations_1e14_per_cm2": {"Ba": 3.63, "W": 3.63}, "method": "Learned potentials made this structure. NEP89 quenched the two films, and PET-MAD relaxed them, and then, with every mass set to 25 u, melted the middle of the stack at 5000 K, held it at 3200 K for 4.5 ps, cooled it to 1400 K in 9 ps and then to 100 K, and relaxed it. r²SCAN at 500 eV (PAW, Γ point, dipole correction) then relaxed it for up to 12 steps, towards 0.12 eV/Å. Atoms tagged 0 stayed where the potentials put them, and those tagged 2 moved as one body. The undoped stacks' and crystalline oxides' values were calculated beforehand in the DFT code, with the same PAW files. A threshold shift is the vacuum step of a blank, which is the same stack with a layer of HfO₂, less this stack's.", "check_against_measurements": "This method missed its check: for six elements, differences between mean shifts were 0.32 V off, where 0.25 was allowed and predicting no change gives 0.44. That supports a large change's direction, and not its size. The other quantities are unchecked. No measured shift was compared for Ba. No measured shift was compared for W.", "limits": "There is no silicon channel, gate metal or fixed charge, and the layer was put at the interface by hand. The potentials have no explicit long-range electrostatics. PET-MAD's energies favour large dipoles more than r²SCAN's do, so it probably exaggerates differences between layers. The slab's free faces can set its gap. The melt's height is fixed by an assumed volume for each oxide, which the added thickness mostly repeats.", "note": "This is one small glass. Its step scatters from glass to glass by 0.6 to 1.2 V, depending on the layer, so only the mean of many is a prediction. A state's shares are as the DFT code divides it among the atoms, and another division would give other shares.", "zero_of_the_shifts": "The blank only adds HfO₂ to HfO₂, which should shift nothing, yet its vacuum step lies 0.26 ± 0.05 V from that of the stack with no layer, for an unknown cause. So the zero of these shifts is unsure by about that much, and those from the blank were mostly more negative than the measured ones.", "threshold_shift_of_all_cells_V": {"mean": -0.804, "standard_error": 0.086, "cells": 128, "mean_from_the_stack_with_no_layer": -0.54}, "r2SCAN": {"vacuum_step_hafnia_less_silica_eV": -1.076, "slab_gap_eV": 3.319, "highest_filled_state_shares": {"O": 0.94, "Si": 0.04, "Hf": 0.0, "Ba": 0.02, "W": 0.01}, "lowest_empty_state_shares": {"O": 0.39, "Si": 0.01, "Hf": 0.08, "Ba": 0.01, "W": 0.52}, "threshold_shift_V": 0.108, "largest_force_left_eV_per_angstrom": 0.115, "dopants": {"Ba": {"effective_coordination_number": 5.78, "oxygen_bond_angstrom": 2.667, "share_of_its_oxygens_on_Si": 0.35, "share_of_its_oxygens_on_Hf": 0.35}, "W": {"effective_coordination_number": 4.03, "oxygen_bond_angstrom": 1.788, "share_of_its_oxygens_on_Si": 0.12, "share_of_its_oxygens_on_Hf": 0.41}}, "Si_O_Si_bridges": 44, "oxygens_on_one_Si": 8, "O_O_bonds": 0}, "structure_from_the_learned_potentials": {"cell_angstrom": [10.5, 10.5, 31.0], "elements": "O O O Si O O Si O O Si Si Si O O Si Si O Si O Si O Si Si Si O O Si O Si O O O Si Si O O Si O O Si O O Si O O O O O O O O O O Si O Si Si O O Si O O O O O O O O Si O O O O Hf Hf O O O O O O O O Hf Hf O O Hf O O O Hf O O O O Hf Hf O O O O Hf O Hf O O O Hf O Hf Hf O O O O O Hf Hf Hf O O O Hf Hf O O Hf O Hf O O O Hf O Hf O O O O Hf O Hf O O Ba Ba W Ba Ba W O O O O O W O O O O O O O O W O O", "tags": "011011110011110001000010000011011101011110111101000011001110011110001010212112212221211212111111112222111222212212111221122122111222221121122211111111111111111111111111", "positions_angstrom": [[9.99, 1.163, 5.686], [6.396, 0.972, 11.101], [2.754, 7.864, 12.917], [6.334, 0.602, 7.475], [10.245, 8.344, 9.677], [5.088, 4.03, 19.544], [8.66, 3.121, 11.572], [9.283, 3.308, 16.65], [8.33, 4.993, 8.178], [7.31, 4.896, 9.442], [0.053, 1.828, 9.614], [5.774, 7.638, 10.033], [8.756, 10.062, 10.995], [1.148, 2.612, 10.501], [10.016, 8.405, 8.066], [2.273, 7.023, 7.296], [2.165, 5.665, 6.398], [6.373, 3.25, 18.834], [5.89, 4.426, 8.762], [10.462, 2.546, 6.475], [2.137, 4.033, 8.467], [7.879, 7.685, 6.252], [3.802, 4.155, 12.07], [8.198, 4.75, 6.561], [9.816, 9.944, 7.565], [5.176, 10.099, 6.923], [4.969, 8.501, 7.145], [7.59, 0.715, 6.457], [6.11, 1.883, 12.4], [6.833, 6.434, 9.847], [8.616, 7.689, 7.69], [4.995, 3.058, 12.153], [1.005, 3.808, 11.57], [10.314, 9.622, 10.692], [2.608, 6.528, 8.821], [7.831, 4.275, 10.801], [9.007, 10.452, 6.24], [0.9, 2.043, 18.162], [3.665, 4.628, 10.515], [7.225, 10.252, 10.428], [3.027, 10.497, 13.304], [3.49, 7.952, 6.701], [4.13, 7.11, 12.543], [7.56, 4.106, 19.642], [9.12, 2.144, 10.352], [5.626, 0.896, 13.599], [8.546, 9.016, 5.489], [10.027, 3.705, 12.266], [6.987, 0.029, 8.84], [0.841, 7.789, 7.345], [8.214, 6.169, 5.718], [1.482, 3.083, 6.114], [4.547, 7.249, 11.021], [4.082, 0.774, 14.326], [6.249, 7.796, 6.407], [5.566, 3.624, 7.363], [2.404, 5.138, 9.621], [5.327, 7.719, 13.528], [0.462, 0.299, 9.799], [2.477, 4.132, 6.882], [10.492, 2.224, 8.057], [7.615, 2.533, 12.68], [6.533, 8.846, 10.777], [0.807, 9.411, 11.954], [4.105, 5.517, 12.945], [5.664, 2.043, 7.676], [4.088, 3.887, 6.735], [4.992, 8.235, 8.734], [1.884, 9.3, 13.216], [6.736, 4.058, 6.314], [1.152, 5.184, 10.683], [9.41, 3.754, 6.131], [3.564, 0.377, 23.498], [9.596, 0.165, 21.598], [2.152, 5.634, 23.982], [2.357, 3.881, 19.89], [9.69, 7.652, 16.246], [8.772, 2.135, 25.462], [8.774, 9.131, 25.463], [0.801, 5.159, 17.801], [1.036, 0.384, 23.697], [6.288, 3.886, 23.698], [0.715, 9.135, 25.509], [1.232, 8.868, 19.88], [10.068, 0.384, 25.09], [8.476, 0.484, 20.09], [6.456, 8.148, 16.301], [2.153, 9.134, 23.983], [2.296, 3.701, 12.554], [8.773, 5.636, 25.465], [10.44, 8.818, 21.512], [8.867, 3.865, 21.36], [7.488, 2.281, 21.909], [10.108, 2.237, 21.688], [4.816, 5.498, 21.644], [3.048, 10.074, 19.386], [3.635, 7.219, 21.391], [6.229, 5.739, 20.233], [8.816, 7.378, 23.505], [3.522, 9.132, 25.456], [8.816, 0.379, 23.506], [0.714, 2.135, 25.51], [6.626, 0.797, 20.849], [5.225, 9.929, 21.176], [0.99, 5.59, 20.084], [6.288, 0.386, 23.697], [3.563, 3.881, 23.499], [1.035, 3.884, 23.694], [4.816, 7.384, 25.084], [2.292, 5.636, 21.815], [7.404, 9.135, 23.99], [2.151, 2.135, 23.982], [5.378, 9.856, 18.094], [5.962, 2.134, 25.511], [7.878, 9.202, 21.903], [7.565, 5.614, 21.83], [2.383, 2.154, 21.811], [4.815, 0.383, 25.083], [10.068, 3.883, 25.088], [0.998, 2.331, 20.214], [0.924, 0.343, 20.533], [1.038, 7.383, 23.696], [6.289, 7.386, 23.699], [3.805, 3.726, 21.312], [4.816, 3.884, 25.083], [5.963, 5.634, 25.511], [6.45, 3.467, 17.257], [6.361, 8.136, 18.531], [2.682, 8.79, 17.072], [7.403, 2.135, 23.989], [3.521, 2.132, 25.453], [3.523, 5.635, 25.454], [0.716, 5.633, 25.509], [10.068, 7.383, 25.088], [5.169, 7.543, 20.129], [8.986, 7.393, 21.332], [3.565, 7.38, 23.498], [7.719, 7.212, 19.766], [2.563, 9.002, 21.794], [8.813, 3.882, 23.506], [7.403, 5.635, 23.991], [5.962, 9.136, 25.51], [3.518, 0.315, 21.304], [10.369, 7.248, 19.614], [6.364, 1.671, 19.069], [1.608, 6.906, 15.542], [8.345, 5.593, 17.273], [9.578, 9.268, 16.988], [3.943, 3.81, 16.631], [6.916, 1.057, 16.31], [3.673, 10.184, 17.517], [4.166, 6.387, 15.809], [8.086, 9.226, 17.967], [2.408, 7.171, 19.783], [4.408, 10.317, 15.642], [1.123, 9.057, 14.566], [5.692, 6.991, 15.189], [6.78, 5.649, 15.034], [10.076, 5.598, 21.567], [3.281, 1.394, 17.444], [4.811, 1.969, 21.253], [10.217, 3.881, 19.756], [0.415, 9.602, 18.13], [6.045, 6.244, 18.123], [1.395, 3.558, 15.686], [0.459, 3.466, 17.15], [9.275, 0.078, 15.873], [3.812, 2.257, 14.772]]}, "structure_after_r2SCAN": {"cell_angstrom": [10.5, 10.5, 31.0], "elements": "O O O Si O O Si O O Si Si Si O O Si Si O Si O Si O Si Si Si O O Si O Si O O O Si Si O O Si O O Si O O Si O O O O O O O O O O Si O Si Si O O Si O O O O O O O O Si O O O O Hf Hf O O O O O O O O Hf Hf O O Hf O O O Hf O O O O Hf Hf O O O O Hf O Hf O O O Hf O Hf Hf O O O O O Hf Hf Hf O O O Hf Hf O O Hf O Hf O O O Hf O Hf O O O O Hf O Hf O O Ba Ba W Ba Ba W O O O O O W O O O O O O O O W O O", "tags": "011011110011110001000010000011011101011110111101000011001110011110001010212112212221211212111111112222111222212212111221122122111222221121122211111111111111111111111111", "positions_angstrom": [[9.99, 1.163, 5.686], [6.317, 0.922, 11.126], [2.643, 7.767, 12.785], [6.334, 0.602, 7.475], [10.214, 8.338, 9.671], [4.655, 3.826, 19.642], [8.605, 3.1, 11.574], [8.923, 3.081, 16.718], [8.33, 4.993, 8.178], [7.31, 4.896, 9.442], [0.011, 1.828, 9.611], [5.767, 7.622, 10.03], [8.714, 10.067, 10.983], [1.101, 2.614, 10.495], [10.016, 8.405, 8.066], [2.273, 7.023, 7.296], [2.165, 5.665, 6.398], [5.931, 3.044, 18.936], [5.89, 4.426, 8.762], [10.462, 2.546, 6.475], [2.137, 4.033, 8.467], [7.879, 7.685, 6.252], [3.752, 4.119, 12.071], [8.198, 4.75, 6.561], [9.816, 9.944, 7.565], [5.176, 10.099, 6.923], [4.969, 8.501, 7.145], [7.59, 0.715, 6.457], [6.036, 1.83, 12.433], [6.843, 6.439, 9.827], [8.616, 7.689, 7.69], [4.937, 3.017, 12.158], [0.948, 3.81, 11.558], [10.264, 9.623, 10.673], [2.608, 6.528, 8.821], [7.81, 4.282, 10.81], [9.007, 10.452, 6.24], [0.491, 1.817, 18.296], [3.626, 4.612, 10.522], [7.182, 10.24, 10.431], [2.961, 10.36, 13.3], [3.49, 7.952, 6.701], [4.059, 7.068, 12.513], [7.124, 3.902, 19.73], [9.07, 2.144, 10.337], [5.517, 0.861, 13.637], [8.546, 9.016, 5.489], [9.972, 3.702, 12.26], [6.987, 0.029, 8.84], [0.841, 7.789, 7.345], [8.214, 6.169, 5.718], [1.482, 3.083, 6.114], [4.557, 7.197, 11.015], [3.944, 0.689, 14.344], [6.249, 7.796, 6.407], [5.566, 3.624, 7.363], [2.381, 5.139, 9.621], [5.176, 7.699, 13.565], [0.415, 0.301, 9.786], [2.477, 4.132, 6.882], [10.492, 2.224, 8.057], [7.548, 2.496, 12.661], [6.512, 8.828, 10.783], [0.754, 9.41, 11.912], [4.075, 5.478, 12.938], [5.664, 2.043, 7.676], [4.088, 3.887, 6.735], [4.992, 8.235, 8.734], [1.803, 9.188, 13.163], [6.736, 4.058, 6.314], [1.11, 5.181, 10.662], [9.41, 3.754, 6.131], [3.124, 0.19, 23.588], [9.183, -0.005, 21.709], [1.712, 5.447, 24.073], [1.921, 3.704, 19.997], [9.312, 7.472, 16.393], [8.333, 1.949, 25.552], [8.335, 8.944, 25.554], [0.387, 4.955, 17.885], [0.597, 0.198, 23.787], [5.848, 3.699, 23.788], [0.275, 8.948, 25.599], [0.808, 8.692, 20.016], [9.628, 0.197, 25.18], [8.084, 0.318, 20.19], [6.144, 7.94, 16.4], [1.713, 8.947, 24.073], [2.232, 3.704, 12.547], [8.334, 5.449, 25.555], [10.001, 8.633, 21.629], [8.429, 3.676, 21.443], [7.055, 2.088, 21.997], [9.683, 2.068, 21.804], [4.378, 5.306, 21.733], [2.628, 9.978, 19.418], [3.209, 7.029, 21.478], [5.79, 5.543, 20.322], [8.376, 7.192, 23.595], [3.083, 8.945, 25.546], [8.376, 0.193, 23.596], [0.274, 1.948, 25.6], [6.21, 0.581, 20.951], [4.777, 9.73, 21.242], [0.555, 5.412, 20.174], [5.849, 0.2, 23.787], [3.123, 3.694, 23.59], [0.595, 3.697, 23.785], [4.376, 7.197, 25.174], [1.852, 5.469, 21.903], [6.964, 8.948, 24.08], [1.711, 1.948, 24.072], [4.963, 9.653, 18.173], [5.522, 1.948, 25.601], [7.43, 9.033, 21.979], [7.129, 5.428, 21.918], [1.959, 1.979, 21.908], [4.376, 0.196, 25.173], [9.628, 3.697, 25.179], [0.567, 2.156, 20.328], [0.522, 0.165, 20.666], [0.598, 7.197, 23.786], [5.849, 7.199, 23.789], [3.38, 3.531, 21.402], [4.376, 3.697, 25.174], [5.523, 5.447, 25.602], [6.048, 3.271, 17.363], [5.925, 7.925, 18.617], [2.277, 8.825, 16.998], [6.963, 1.948, 24.079], [3.081, 1.946, 25.543], [3.083, 5.449, 25.544], [0.276, 5.446, 25.599], [9.628, 7.196, 25.179], [4.741, 7.34, 20.217], [8.547, 7.21, 21.418], [3.125, 7.193, 23.588], [7.289, 7.009, 19.847], [2.136, 8.815, 21.862], [8.373, 3.696, 23.596], [6.964, 5.448, 24.081], [5.523, 8.95, 25.601], [3.088, 0.14, 21.387], [9.941, 7.083, 19.715], [5.943, 1.467, 19.178], [1.23, 6.845, 15.579], [7.926, 5.345, 17.344], [9.157, 9.063, 17.174], [3.638, 3.736, 16.529], [6.602, 0.894, 16.46], [3.295, 10.133, 17.581], [3.793, 6.35, 15.774], [7.643, 9.08, 18.118], [1.986, 6.997, 19.863], [4.203, 10.288, 15.706], [0.975, 8.897, 14.46], [5.374, 6.87, 15.212], [6.384, 5.46, 15.101], [9.638, 5.412, 21.646], [2.981, 1.361, 17.472], [4.389, 1.772, 21.352], [9.777, 3.692, 19.839], [0.026, 9.41, 18.267], [5.612, 6.035, 18.204], [1.065, 3.276, 15.827], [0.092, 3.243, 17.263], [8.946, -0.157, 16.012], [3.606, 2.188, 14.686]]}, "run_times": ["melt and quench of 2 cells with the learned potential PET-MAD, 64 runs (168 atoms): 2,217 to 6,016 s each on 4 vCPUs (AMD EPYC, Intel Xeon).", "r²SCAN relaxation, 128 runs (168 atoms): 144 to 1,282 s each on 16 vCPUs (AMD EPYC, Intel Xeon).", "HSE06 single point, 4 runs (168 atoms): 447 to 1,241 s each on 16 vCPUs (AMD EPYC, Intel Xeon)."]}